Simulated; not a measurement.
{"formula": "Ba3LaRu2O9", "space_group": "P6_3/mmc", "property": "magnetic ground state among collinear orders", "method": {"name": "r²SCAN", "program": "dft", "known_error": "On insulators without a U in our tests, it told rightly whether a magnet has a net moment or is an antiferromagnet in 124 of 135, missed measured ordered moments by 0.4 μB on average, and gave an order to 9 of 22 that really have none. Its competing phases and elements may have used one too. Put on one zero, their energies agreed within 0.13 meV per atom in nine of ten, but about one magnetic run in fifty ended in another state."}, "notes": ["The moments are spins alone, and a site's is that within a sphere whose radius is about 0.4 of its atom's shortest bond. That holds only a third to three quarters of a 4d or 5d ion's spin.", "A label such as O1 counts that element's sites, in the structure's order."], "caution": "Some of these results are doubtful; see the notes after them.", "values": {"magnetic_order": "antiferromagnetic", "kind_of_order_is_decided_in_this_method": true, "net_moment_μB_per_formula_unit": 0.0, "site_moments_μB": {"Ru": [1.35, -1.35], "O1": [0.08, -0.08], "O2": [0.11, -0.11]}, "list_of_orders": [{"order": "the ground state's order (spins opposed in none of the Ru–Ru pairs at 2.57 Å, 2/3 at 5.96 Å and 2/3 at 6.08 Å)", "energy_meV_per_magnetic_atom": -13.3}, {"order": "spins opposed in none of the Ru–Ru pairs at 2.57 Å, none at 5.96 Å and all at 6.08 Å", "energy_meV_per_magnetic_atom": -10.4}, {"order": "spins opposed in none of the Ru–Ru pairs at 2.57 Å, 2/3 at 5.96 Å and 1/3 at 6.08 Å", "energy_meV_per_magnetic_atom": -9.9}, {"order": "parallel spins", "energy_meV_per_magnetic_atom": 0}, {"order": "spins opposed in all of the Ru–Ru pairs at 2.57 Å, none at 5.96 Å and none at 6.08 Å", "energy_meV_per_magnetic_atom": 96}]}, "structure": {"cell": {"a": 5.959, "c": 15.134}, "sites": [["Ba", "2b", 0, 0, 0.25], ["Ba", "4f", "1/3", "2/3", 0.1121], ["La", "2a", 0, 0, 0], ["Ru", "4f", "1/3", "2/3", 0.6654], ["O", "6h", 0.5102, 0.0204, 0.25], ["O", "12k", 0.1777, 0.3554, 0.5965]], "relaxed_in": "r²SCAN", "starting_structure": "a calculated one from the Materials Project"}, "measured": ["The measured magnetic order is antiferromagnetic, in a collinear stripe pattern, at 1.5 K, by neutron diffraction, on a polycrystal (Chen et al., arXiv:2004.00661, 2020).", "The measured ordered moment of its Ru atoms is 1.3 μB, at 1.5 K, by neutron powder diffraction, on a polycrystal (Chen et al., arXiv:2004.00661, 2020).", "A real order can be non-collinear, or repeat over a longer distance than any of the few arrangements that are calculated.", "An ordered moment that is measured by neutrons includes the orbital part, and in an antiferromagnet is lowered by zero-point fluctuations of the spins, while a calculated one is the spin within a sphere."], "ground_state": {"method": "r²SCAN", "program": "dft", "energy_above_hull_meV_per_atom": 0}, "notes_on_the_results": {"notes": ["By their coarse meshes of k-points, the list's energies can be several meV off.", "Spins are parallel out to 2.56 Å, and opposed in 2/3 of the Ru–Ru pairs at 5.96 Å and in 2/3 at 6.07 Å. The spins form alternating (110) layers, 3.0 Å apart.", "This is the lowest state found from ten collinear starts. The list's distances and energies, per Ru, are from rougher runs with fewer k-points, on the structure relaxed from parallel spins. With the two compared states relaxed and with the full k-points, this state lies 13.4 meV per Ru below parallel spins. The list leaves out further states, from +57 up. In the list, the state at +96 is a metal.", "Without a U, the gap in r²SCAN of a compound with moments on an open d shell can be several times too narrow.", "The ground state leaves out spin–orbit coupling, which is strong on Ru, and can change or remove the moments, and with them the order and any gap."]}}